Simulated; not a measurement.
{"formula": "Mg2NiAu", "space_group": "P4/mmm", "property": "Mössbauer parameters", "of": {"nucleus": "197Au"}, "method": {"name": "r²SCAN", "program": "dft", "known_error": "Those of linear gold(I) were 11 to 38% too small, and those of square-planar gold(III) up to 1.9 mm/s off, most of all where the measured one is near zero. These runs use the DFT code's usual PAW data, as the ground state did."}, "notes": ["The hyperfine field rests on the calculated magnetic order, leaves out its orbital and dipolar parts, which can be as large, and isn't given as a value. It has hardly been tested at this nucleus, and may be several times off.", "Spin–orbit coupling is left out, which can move the gradients at and beside Au. In our tests it moved some heavy elements' by next to nothing, and Bi's in Bi₂Se₃ by over half.", "The gradients are those of the magnetic state, whose order, uneven filling of the orbitals or slight distortion can give a site a gradient or an asymmetry that the structure's symmetry forbids.", "The line was fitted to shifts from −1.47 to +2.45 mm/s, so one outside that range may be further off."], "caution": "The crystal's structure or ground state is in some doubt; see the notes after the results.", "values": {"sites": {"Au": {"isomer_shift_mm_per_s": null, "quadrupole_splitting_mm_per_s": -0.57, "Vzz_1e21_V_per_m2": -5.4, "asymmetry": 0, "Vzz_axis": "along c", "contact_hyperfine_field_T": null}}}, "structure": {"cell": {"a": 3.126, "c": 6.4}, "sites": [["Mg", "2g", 0, 0, 0.2305], ["Ni", "1c", 0.5, 0.5, 0], ["Au", "1d", 0.5, 0.5, 0.5]], "relaxed_in": "r²SCAN", "starting_structure": "a calculated one from the Alexandria database"}, "ground_state": {"method": "r²SCAN", "program": "dft", "energy_above_hull_meV_per_atom": 78, "magnetic_order": "antiferromagnetic", "kind_of_order_is_decided_in_this_method": false}, "notes_on_the_results": {"notes": ["The parameters are for atoms at rest. Velocities are for the γ ray of 77.3 keV. The splitting has the sign of eQVzz, for the ground level's tabulated quadrupole moment Q of +547 mb (Stone, IAEA, INDC(NDS)-0833, 2021).", "At Au the isomer shift comes out as +4.30 mm/s.", "At Au the calculation gives a contact hyperfine field of zero.", "By Löwdin's projections in the DFT code, Au's d orbitals hold 9.83 electrons, and dxy + dx²−y² − (dxz + dyz)/2 − dz² is 0.00, with z along the axis of Vzz. These counts move charge from anions to cations, so they compare only between sites with like neighbours, and to about 0.03 electron. A positive imbalance makes Vzz more positive, but uneven p orbitals, which aren't counted, often outweigh it.", "The isomer shift is against a source in Pt, from the density at the nucleus by a straight line that is fitted to the measured shifts of 12 sites. It misses those by nearly a fifth of their range, so the shift isn't given as a value.", "The remaining notes are on the crystal's structure and ground state.", "The magnetic order is undecided, since the lowest states are too close to rank with confidence. DFT often gives a metal weak moments that the real one lacks, so this one's may not be real."]}, "run_times": {"this_property": ["r²SCAN single point with electric field gradients (8 atoms, 3,136 k-points, spin-polarised): 79 s on 16 vCPUs (Intel Xeon).", "r²SCAN single point with electric field gradients on a coarser k-mesh as a check (8 atoms, 1,536 k-points, spin-polarised): 2.4 min on 4 vCPUs (Intel Xeon).", "r²SCAN single point (8 atoms, 1,734 k-points, spin-polarised): 38 s on 16 vCPUs (AMD EPYC).", "Together these used 41 vCPU-minutes."]}}